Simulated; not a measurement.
{"formula": "Ca2Ir3GaGe4", "space_group": "P-4m2", "property": "plasma frequency and Fermi velocity", "method": {"name": "r²SCAN", "program": "The DFT code and BoltzTraP2 26.3.1", "known_error": "In our tests on 28 metals, its plasma frequencies missed the measured ones by 13% in the median and were mostly too high, most of all in the magnets Fe and FeSn, at 1.7 and 2.6 times the measured."}, "notes": ["BoltzTraP2 interpolated the bands from 720 irreducible k-points. The sums over the Fermi surface are at 300 K, without spin–orbit coupling. The plasma frequency is Drude's, unscreened. All electrons are taken to have one mean free path λ, which isn't calculated. Correlations that make electrons heavier are left out."], "structure": {"cell": {"a": 4.168, "c": 10.54}, "sites": [["Ca", "2g", 0, 0.5, 0.2535], ["Ir", "1a", 0, 0, 0], ["Ir", "2g", 0, 0.5, 0.6256], ["Ga", "1b", 0.5, 0.5, 0], ["Ge", "1c", 0.5, 0.5, 0.5], ["Ge", "1d", 0, 0, 0.5], ["Ge", "2g", 0, 0.5, 0.8577]], "relaxed_in": "r²SCAN", "starting_structure": "a calculated one from the Alexandria database"}, "values": {"plasma_frequency_eV": 4.53, "rms_fermi_velocity_1e5_m_per_s": 5.25, "resistivity_times_mean_free_path_1e-16_ohm_m2": 13.2, "lowest_plasma_frequency_eV": 2.82, "highest_plasma_frequency_eV": 5.18, "resistivity_times_mean_free_path_along_best_axis_1e-16_ohm_m2": 10.1, "resistivity_times_mean_free_path_along_worst_axis_1e-16_ohm_m2": 33.3}, "ground_state": {"method": "r²SCAN", "program": "dft", "energy_above_hull_meV_per_atom": 110, "magnetic_order": "none"}, "notes_on_the_results": {"notes": ["The plasma frequency is 5.18 eV in the ab plane and 2.82 along c, with a root mean square of 4.53. On their own k-mesh, these sums have 0.52 states per eV and atom at the Fermi level.", "The resistivity times λ is 10.1 × 10⁻¹⁶ Ω m² in the ab plane and 33.3 along c, with a harmonic mean of 13.2."]}, "run_times": {"this_property": ["r²SCAN single point with band energies (10 atoms, 256 k-points, bands at 50 k-points): 44 s on 4 vCPUs (Intel Xeon).", "r²SCAN single point with band energies, 6 runs (10 atoms, 256 k-points): from 14 s (bands at 276 k-points) to 62 s (bands at 720 k-points) on 16 vCPUs, summing to 3.5 min.", "BoltzTraP2, band interpolation and Boltzmann transport, 4 runs (10 atoms, 7 bands): from 5 s (50 irreducible k-points) to 8 s (720 irreducible k-points) on 4 vCPUs (AMD EPYC), summing to 24 s.", "Together these used 61 vCPU-minutes."]}}